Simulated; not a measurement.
{"formula": "InGeTe3", "space_group": "P-31m", "property": "Seebeck coefficient against doping and temperature", "of": {"carriers": "electrons"}, "method": {"name": "Boltzmann equation at a constant relaxation time, on r²SCAN's bands with spin–orbit coupling and without rVV10", "program": "The DFT code and BoltzTraP2 26.3.1", "known_error": "In our tests on 18 doped crystals with gaps under 1 eV in r²SCAN, it missed 76 measured coefficients by 24 μV/K in the median, and nine in ten by under 100."}, "notes": ["BoltzTraP2 interpolated the bands from 188 k-points that symmetry leaves distinct, and misses further points near the edges by about 2 meV.", "Each mass is that of one parabolic band with as many electrons and the same conductivity or Seebeck coefficient. Those are of the electrons alone, and count the undoped crystal's own among them.", "The values without an axis are for grains of all orientations side by side.", "While one sign of carrier conducts, the coefficient depends on how the relaxation time changes with energy, and not on its length. The second set of values has scattering in proportion to the density of states, which in doped crystals missed measurements by more, nearly always falling short, and sometimes had the wrong sign.", "The highest power factor is sought among the dopings of 10¹⁷ to 10²¹ per cm³ that give the coefficient the carriers' own sign, and leave the Fermi level within 0.5 eV of the gap.", "Doping only moves the Fermi level in the static crystal's bands, which is crude at 10²¹ per cm³. Phonon drag and polarons are left out, and whether the crystal can be so doped or so heated isn't calculated.", "The remaining notes are on the crystal's structure and ground state.", "Without spin–orbit coupling, a narrow gap in r²SCAN+rVV10 of a compound of Sb, Te, Hg or Tl can be too wide as well as too narrow.", "With spin–orbit coupling a gap in r²SCAN+rVV10 is usually too narrow, so it needn't be nearer the real one than the gap without."], "caution": "Some of these results are doubtful; see the notes after them.", "structure": {"cell": {"a": 7.145, "c": 7.215}, "sites": [["In", "2c", "1/3", "2/3", 0], ["Ge", "2e", 0, 0, 0.1667], ["Te", "6k", 0.3468, 0, 0.2639]], "relaxed_in": "r²SCAN+rVV10", "starting_structure": "a calculated one, made by putting other elements into a structure from the Materials Project or the Crystallography Open Database and relaxing it with the learned potential PET-OMat"}, "values": {"net_doping_per_cm3": [1e+18, 1e+19, 1e+20, 1e+21], "seebeck_coefficient_microvolt_per_K": {"300 K": [-454, -270, -123, -31], "600 K": [-516, -381, -199, -59], "900 K": [-167, -369, -246, -84]}, "seebeck_coefficient_with_scattering_by_density_of_states_microvolt_per_K": {"300 K": [-342, -161, -75, -3], "600 K": [-373, -284, -130, -10], "900 K": [-55, -265, -173, -24]}, "seebeck_coefficient_by_axis_microvolt_per_K": {"a": {"300 K": [-452, -269, -127, -32], "600 K": [-496, -385, -204, -62], "900 K": [-115, -359, -252, -88]}, "c": {"300 K": [-457, -272, -119, -29], "600 K": [-548, -375, -190, -55], "900 K": [-275, -385, -237, -76]}}, "conductivity_over_relaxation_time_1e18_per_ohm_m_s": {"300 K": [0.066, 0.66, 6.5, 58], "600 K": [0.071, 0.65, 6.5, 55], "900 K": [0.36, 0.72, 6.1, 50]}, "conductivity_over_relaxation_time_by_axis_1e18_per_ohm_m_s": {"a": {"300 K": [0.059, 0.58, 5.7, 57], "600 K": [0.065, 0.58, 5.9, 53], "900 K": [0.36, 0.68, 5.7, 48]}, "c": {"300 K": [0.081, 0.81, 8.1, 61], "600 K": [0.083, 0.79, 7.7, 58], "900 K": [0.35, 0.82, 7.0, 52]}}, "undoped_seebeck_coefficient_microvolt_per_K": {"300 K": 196, "600 K": -29, "900 K": -107}, "undoped_seebeck_coefficient_with_scattering_by_density_of_states_microvolt_per_K": {"300 K": 472, "600 K": 170, "900 K": -7}, "undoped_seebeck_coefficient_by_axis_microvolt_per_K": {"a": {"300 K": 423, "600 K": 89, "900 K": -51}, "c": {"300 K": -745, "600 K": -355, "900 K": -228}}, "undoped_conductivity_over_relaxation_time_1e18_per_ohm_m_s": {"300 K": 5.3e-05, "600 K": 0.028, "900 K": 0.34}, "undoped_conductivity_over_relaxation_time_by_axis_1e18_per_ohm_m_s": {"a": {"300 K": 6.4e-05, "600 K": 0.031, "900 K": 0.35}, "c": {"300 K": 3.1e-05, "600 K": 0.023, "900 K": 0.33}}, "undoped_carriers_of_each_sign_per_cm3": {"300 K": 310000000000000.0, "600 K": 2.2e+17, "900 K": 3.4e+18}, "fermi_level_above_the_conduction_band_bottom_eV": {"300 K": [-0.06, 0.01, 0.1, 0.36], "600 K": [-0.19, -0.07, 0.07, 0.35], "900 K": [-0.24, -0.16, 0.03, 0.32]}, "conductivity_mass_in_electron_masses": {"300 K": [0.43, 0.43, 0.43, 0.48], "600 K": [0.43, 0.43, 0.44, 0.51], "900 K": [0.45, 0.45, 0.46, 0.57]}, "seebeck_mass_in_electron_masses": {"300 K": [0.74, 0.8, 1.0, 1.0], "600 K": [0.96, 0.97, 1.0, 1.0], "900 K": [1.0, 1.0, 1.0, 0.98]}, "highest_power_factor_over_relaxation_time_1e10_W_per_m_K2_s": {"300 K": 10, "600 K": 29, "900 K": 47}, "doping_at_that_power_factor_per_cm3": {"300 K": 1e+20, "600 K": 3e+20, "900 K": 3e+20}, "seebeck_coefficient_at_that_power_factor_microvolt_per_K": {"300 K": -106, "600 K": -132, "900 K": -154}, "gap_of_these_bands_eV": 0.52}, "ground_state": {"method": "r²SCAN+rVV10", "program": "dft", "energy_above_hull_meV_per_atom": 0, "magnetic_order": "none"}, "notes_on_the_results": {"notes": ["The undoped crystal's own electrons and holes change the coefficient by 10 μV/K or more up to 10¹⁸ per cm³ at 600 K and up to 10¹⁹ at 900 K, and the second set's often at heavier doping and lower temperature too. Those values hang on the gap, and on giving electrons and holes the same relaxation time. r²SCAN usually makes a gap too narrow. HSE06 gives these bands a gap of 0.78 eV.", "The bands have a gap of 0.52 eV, against a gap of 0.75 eV without spin–orbit coupling.", "Within 0.3 eV of their bottom, the conduction bands have minima at Γ (one valley), at a point near k = (0.63, −0.27, 0.32) (2 valleys, 0.06 eV higher), at Γ (one valley, 0.12 eV higher) and at a point near k = (0.67, −0.33, 0.32) (2 valleys, 0.16 eV higher). Here k is in the reciprocal axes of the conventional cell. Valleys with a barrier of under 15 meV between them count as one.", "The undoped values hang on the gap, and the coefficient above all on the assumption that electrons and holes have the same relaxation time. At 600 K the two sets disagree even in its sign, so the bands alone don't settle it. At 300 K they hold only for a perfect crystal, since a real one's defects can outnumber so few carriers."]}, "run_times": {"this_property": ["r²SCAN single point, 2 runs (10 atoms): 10 s (4×4×4 k-mesh) and 15 s (150 k-points) on 4 vCPUs (AMD EPYC).", "r²SCAN single point with band energies (10 atoms, 81 k-points, bands at 65 k-points): 20 s on 16 vCPUs (Intel Xeon).", "r²SCAN single point with band energies, 3 runs (10 atoms, 81 k-points): from 15 s (bands at 21 k-points) to 24 s (bands at 54 k-points) on 4 vCPUs (AMD EPYC), summing to 57 s.", "r²SCAN+SOC single point with band energies, 4 runs (10 atoms, 4×4×4 k-mesh): from 10 s (bands at 3 k-points) to 40 s (bands at 105 k-points) on 16 vCPUs (AMD EPYC), summing to 1.8 min.", "BoltzTraP2, band interpolation and Boltzmann transport (10 atoms, 9 bands, 188 irreducible k-points): 5 s on 4 vCPUs (AMD EPYC).", "BoltzTraP2, band interpolation and search for valleys (10 atoms, 9 bands, 188 irreducible k-points): 4 s on 4 vCPUs (AMD EPYC).", "Together these used 40 vCPU-minutes."]}}